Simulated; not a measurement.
{"formula": "La6FeIn2", "space_group": "I4/mmm", "property": "orbital make-up of the electronic states", "method": {"name": "r²SCAN, with Löwdin's projections of the states", "program": "our DFT code", "known_error": "In our tests on 61 crystals, our DFT code and VASP agreed within 0.05 eV on a centre and 1 point on a share nine times in ten, but another choice of orbitals often changes a share by 10 to 60% of itself, and typically moves a centre by 0.1 eV, or by 0.3 for an early metal's d and 0.7 for a metal's p."}, "notes": ["Our DFT code projects the states on free atoms' orbitals, made orthogonal by Löwdin's method, and our own script averages over energy, so counts and shares are approximate.", "A shell's centre is the mean energy of the middle 80% of its filled states, over all its element's atoms, and its marks are the means around their 10% and 90% points. Its count includes its share of the bonds, so a formally empty shell has one too.", "Energies are from the Fermi level, and states are counted down to −12 eV, or −17 for La 5d, In 5s and In 5p. A shell may have gaps between its marks, so its centre is a mean and needn't be a level. Weight in a distant band can pull a mark far out, and the centre too.", "Densities of states are of both spins, and are converged to about 5%, except beside narrow peaks and in dips. Those at the Fermi level are averaged over about 0.1 eV, so beside a steep edge they take in its tail.", "The rest of the states lies in shells that aren't named, such as most elements' outer s, or in no orbital, as between the atoms. Most metals' empty p shells aren't projected on, so their neighbours' counts and shares take in part of that weight.", "The d shell of La is wide enough to take in part of the neighbours' states, so its weight in the filled states and at the Fermi level can be too high.", "The f shell of La is empty in the free atom, so its count is mixed in from other states, and its weight in the filled states and at the Fermi level depends much on the projection.", "These states are calculated without spin–orbit coupling, which would split In 5p.", "The remaining notes are on the crystal's structure and ground state.", "r²SCAN puts the magnetic metals Cr, Fe and Co too low in energy beside many of their compounds, so one that has been made can seem unstable, most of all where that element is among its competing phases."], "values": {"filled_shells": {"La 5d": {"electrons_per_atom": 2.2, "centre_eV": -1.34, "lower_mark_eV": -3.4, "upper_mark_eV": -0.3}, "La 4f": {"electrons_per_atom": 0.2, "centre_eV": -1.16, "lower_mark_eV": -2.4, "upper_mark_eV": -0.2}, "Fe 3d": {"electrons_per_atom": 6.9, "centre_eV": -1.92, "lower_mark_eV": -2.5, "upper_mark_eV": -1.1}, "In 5s": {"electrons_per_atom": 1.2, "centre_eV": -4.93, "lower_mark_eV": -5.3, "upper_mark_eV": -4.3}, "In 5p": {"electrons_per_atom": 2.3, "centre_eV": -0.93, "lower_mark_eV": -1.9, "upper_mark_eV": -0.2}}, "states_at_the_fermi_level_per_eV_per_atom": 0.74, "mean_states_per_eV_per_atom_in_ranges_from_the_fermi_level": {"−1.5 to 0 eV": 1.12, "−0.3 to 0 eV": 0.95, "0 to 0.3 eV": 0.74, "0 to 1.5 eV": 1.16}, "shares_at_the_fermi_level_percent": {"La 5d": 58, "In 5p": 23, "La 4f": 8, "Fe 3d": 4, "the rest": 8}, "states_at_the_fermi_level_per_eV_per_atom_of_its_element": {"La 5d": 0.64, "La 4f": 0.084, "Fe 3d": 0.26, "In 5s": 0.011, "In 5p": 0.75}}, "structure": {"cell": {"a": 7.333, "c": 10.588}, "sites": [["La", "4e", 0, 0, 0.2674], ["La", "8h", 0.2418, 0.2418, 0], ["Fe", "2a", 0, 0, 0], ["In", "4d", 0, 0.5, 0.25]], "relaxed_in": "r²SCAN", "starting_structure": "a calculated one from the Alexandria database"}, "ground_state": {"method": "r²SCAN", "program": "our DFT code", "energy_above_hull_meV_per_atom": 54, "magnetic_order": "none"}, "notes_on_the_results": {"notes": ["Within 1.5 eV of the Fermi level the density of states, per eV and atom and averaged over about 0.1 eV, is highest (1.86) at +1.20 eV. Within 1.5 eV of the Fermi level it is lowest (0.71) at +0.55 eV.", "The remaining notes are on the crystal's structure and ground state.", "The crystal's relaxation began in space group C2/m with 9 atoms in the primitive cell, and ended within 0.03 Å of the higher symmetry of space group I4/mmm."]}, "run_times": {"this_property": ["Our DFT code, r²SCAN single point with density of states (9 atoms, 7×7×7 k-mesh, 13×13×13 k-mesh for the density of states): 38 s on 16 vCPUs (AMD EPYC)."]}}